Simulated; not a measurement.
{"formula": "TeO3", "space_group": "C2/m", "property": "orbital make-up of the electronic states", "method": {"name": "r²SCAN+rVV10, with Löwdin's projections of the states", "program": "our DFT code", "known_error": "In our tests on 61 crystals, our DFT code and VASP agreed within 0.05 eV on a centre and 1 point on a share nine times in ten, but another choice of orbitals often changes a share by 10 to 60% of itself, and typically moves a centre by 0.1 eV, or by 0.3 for an early metal's d and 0.7 for a metal's p."}, "notes": ["Our DFT code projects the states on free atoms' orbitals, made orthogonal by Löwdin's method, and our own script averages over energy, so counts and shares are approximate.", "A shell's centre is the mean energy of the middle 80% of its filled states, over all its element's atoms, and its marks are the means around their 10% and 90% points. Its count includes its share of the bonds, so a formally empty shell has one too.", "What a shell has below the lowest energy that is counted, as in the 2s bands of N, O and F, is left out, so its count can be short.", "Energies are from the valence-band top, and states are counted down to −12 eV, or −17 for Te 5s. A shell may have gaps between its marks, so its centre is a mean and needn't be a level. Weight in a distant band can pull a mark far out, and the centre too.", "The shares of the highest filled and the lowest empty state are means over any states that are degenerate with them. Those within 0.3 eV can differ, since a flatter band nearby can outweigh that state.", "The rest of the states lies in shells that aren't named, such as most elements' outer s, or in no orbital, as between the atoms.", "These states are calculated without spin–orbit coupling, which would split Te 5p.", "The remaining notes are on the crystal's structure and ground state.", "The gap in r²SCAN+rVV10 is typically 20 to 30% too narrow, by our tests."], "caution": "The crystal's structure or ground state is in some doubt; see the notes after the results.", "values": {"filled_shells": {"Te 5s": {"electrons_per_atom": 0.8, "centre_eV": -9.48, "lower_mark_eV": -11.3, "upper_mark_eV": -7.3}, "Te 5p": {"electrons_per_atom": 1.3, "centre_eV": -4.95, "lower_mark_eV": -6.5, "upper_mark_eV": -3.2}, "O 2p": {"electrons_per_atom": 4.9, "centre_eV": -2.03, "lower_mark_eV": -5.9, "upper_mark_eV": -0.3}}, "shares_within_0.3_eV_of_the_valence_band_top_percent": {"O 2p": 98, "the rest": 2}, "shares_within_0.3_eV_of_the_conduction_band_bottom_percent": {"O 2p": 46, "Te 5s": 41, "the rest": 12}, "shares_of_the_highest_filled_state_percent": {"O 2p": 98, "the rest": 2}, "shares_of_the_lowest_empty_state_percent": {"O 2p": 45, "Te 5s": 42, "the rest": 13}}, "structure": {"cell": {"a": 5.166, "b": 8.939, "c": 4.975, "beta": 109.62}, "sites": [["Te", "4g", 0, 0.1664, 0], ["O", "4i", 0.1961, 0, 0.2314], ["O", "8j", 0.2375, 0.1885, 0.7707]], "relaxed_in": "r²SCAN+rVV10", "starting_structure": "a calculated one from the Alexandria database"}, "ground_state": {"method": "r²SCAN+rVV10", "program": "our DFT code", "energy_above_hull_meV_per_atom": 72, "magnetic_order": "none"}, "notes_on_the_results": {"notes": ["The remaining notes are on the crystal's structure and ground state.", "The crystal lies 72 meV per atom above another structure of this formula, a measured one (COD 7035629) in space group R-3c, whose strongest bonds, judged by their lengths, form a three-dimensional network."]}, "run_times": {"this_property": ["Our DFT code, r²SCAN+rVV10 single point with density of states (8 atoms, 6×6×6 k-mesh, 2,028-point k-mesh for the density of states): 13 s on 16 vCPUs (AMD EPYC)."]}}